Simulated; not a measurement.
{"formula": "CeCoGa", "space_group": "C2/m", "property": "surface energy and work function", "of": {"face": "(0 0 1)", "termination": "Ce, with CoGa at 0.80 Å beneath it as cut"}, "method": {"name": "r²SCAN on a slab", "program": "dft", "known_error": "In our r²SCAN tests, work functions were 0.2 eV too low on average and up to 0.7 (37 faces of 16 crystals), and five elements' mean surface energies within 21% of measurement; compounds' are untested."}, "notes": ["The slab has no spin, so any moment that Ce or Co would take up at the face is left out.", "The surface stress is rough: in our test on one face of a metal, it went from 0.8 to 1.9 N/m with the mesh and the thickness.", "The slab is bare and stoichiometric. A learned potential (PET-OMat) chose its cut and starting positions, from which r²SCAN relaxed it. A reconstruction may have been missed, and no other thickness was tried.", "The remaining notes are on the crystal's structure and ground state.", "r²SCAN leaves the 4f electron of trivalent Ce at the Fermi level, which can make an insulator a metal. A partly filled 4f shell has several states in r²SCAN, and a calculation can end in one that is up to 0.1 eV per atom above the lowest."], "caution": "The crystal's structure or ground state is in some doubt; see the notes after the results.", "values": {"surface_energy_J_per_m2": 1.2, "work_function_eV": 2.51, "tensile_surface_stress_averaged_over_directions_N_per_m": 1.9, "outer_atoms_move_out_from_slab_middle_A": {"Ce": -0.07}}, "structure": {"cell": {"a": 11.196, "b": 4.409, "c": 4.667, "beta": 109.19}, "sites": [["Ce", "4i", 0.1292, 0, 0.3504], ["Co", "4i", 0.1878, 0, 0.8287], ["Ga", "4i", 0.4154, 0, 0.1673]], "relaxed_in": "r²SCAN", "starting_structure": "a calculated one from the Materials Project", "slab": {"atoms": 24, "thickness_A": 17.6, "surface_cell": {"a": 4.41, "b": 6.02, "gamma": 68.5}}}, "ground_state": {"method": "r²SCAN", "program": "dft", "energy_above_hull_meV_per_atom": 0, "magnetic_order": "none"}, "notes_on_the_results": {"notes": ["Relaxing forms new Ce–Co bonds of 2.08 Å in place of severed ones.", "The cut breaks 16.2 Ce–Ga (3.30 Å), 12.2 Ce–Ce (3.41 to 3.60 Å), 8.1 Ce–Co (2.11 Å) and 4.1 Ga–Ga (3.06 Å) bonds per nm², for the two new faces together.", "The remaining notes are on the crystal's structure and ground state.", "Learned potentials relaxed some other structures of this formula and put them higher, and DFT didn't calculate them, so one may still be lower."]}, "run_times": {"this_property": ["The learned potential PET-OMat, first guess at the structure, which DFT may not use (6 atoms): 8 s on 4 vCPUs (AMD EPYC).", "The learned potential PET-OMat, screening and relaxations of candidate slabs, 3 runs (at most 112 atoms): from 43 s (1 face) to 2.4 min (12 faces) on 16 vCPUs (AMD EPYC), summing to 4.1 min.", "r²SCAN relaxation in a fixed cell, 3 runs (cell with vacuum): from 43 s (18 atoms, 72 k-points, 8 steps) to 1.8 min (24 atoms, 81 k-points, 8 steps) on 16 vCPUs (AMD EPYC), summing to 3.5 min.", "r²SCAN single point, 6 runs: from 16 s (6 atoms, 2,028 k-points) to 79 s (24 atoms, 169 k-points, cell with vacuum) on 16 vCPUs (AMD EPYC), summing to 4.3 min.", "Together these used 3.2 vCPU-hours.", "These runs were for 3 cuts of its faces together."]}}